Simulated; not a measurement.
{"formula": "Rb2BaPaSe4", "space_group": "P2/m", "property": "band gap", "method": {"name": "HSE06, without phonons or spin–orbit coupling", "program": "dft", "known_error": "We have no test on such magnets, and in our tests on four magnetic dioxides of actinides HSE06 missed the measured gap by 0.3 eV on average."}, "notes": ["Whether the gap is direct is judged in the zone of the magnetic cell, which is twice as large as the crystal's primitive cell and folds its bands.", "Spin–orbit coupling, which is left out, splits a partly filled f shell, and may change this gap markedly.", "The remaining notes are on the crystal's structure and ground state.", "Few compounds of Pa have been made, so a missing competing phase is likelier than usual.", "A partly filled 5f shell has several states in r²SCAN, and a calculation can end in one that is up to 0.1 eV per atom above the lowest, with another gap and another ranking of the magnetic orders.", "r²SCAN puts the filled 5f levels of protactinium too high and the empty ones too low, so the real gap may be much wider than r²SCAN's.", "r²SCAN+rVV10 can choose the wrong magnetic order, or give one to a crystal that really has none."], "caution": "The crystal's structure or ground state is in some doubt; see the notes after the results.", "structure": {"cell": {"a": 7.914, "b": 4.458, "c": 8.261, "beta": 108.06}, "sites": [["Rb", "1a", 0, 0, 0], ["Rb", "1e", 0.5, 0.5, 0], ["Ba", "1f", 0, 0.5, 0.5], ["Pa", "1g", 0.5, 0, 0.5], ["Se", "2m", 0.2733, 0, 0.7075], ["Se", "2n", 0.2922, 0.5, 0.2991]], "relaxed_in": "r²SCAN+rVV10", "starting_structure": "a calculated one from the Alexandria database"}, "values": {"band_gap_eV": 2.32, "gap_type": "direct", "least_direct_gap_eV": 2.32, "band_gap_with_spin_orbit_eV": null}, "ground_state": {"method": "r²SCAN+rVV10", "program": "dft", "energy_above_hull_meV_per_atom": 16, "band_gap_eV": 0.9, "band_gap_with_spin_orbit_eV": 0.73, "magnetic_order": "antiferromagnetic", "kind_of_order_is_decided_in_this_method": false}, "notes_on_the_results": {"notes": ["HSE06 with spin–orbit coupling isn't set up here for magnets. The change that the coupling makes in r²SCAN+rVV10 would leave a gap of 2.15 eV, but what it does to this partly filled shell there needn't hold in HSE06.", "The remaining notes are on the crystal's structure and ground state.", "The ground state's moments on protactinium are the spins alone, without the orbital moments that spin–orbit coupling brings. The real moments on protactinium, and their order, may be quite different, or they may vanish.", "The magnetic order is undecided, since the lowest states are too close to rank with confidence.", "The gap depends on the order: in r²SCAN+rVV10 and on the same k-points, another state, with a net moment of 1.0 μB per formula unit, has a gap that is 0.13 eV narrower."]}, "run_times": {"this_property": ["HSE06 single point with band energies, 2 runs (16 atoms, 20 k-points, bands at 7 k-points, spin-polarised): 5.6 to 10 min each on 32 vCPUs (AMD EPYC).", "PBEsol+U single point, 3 runs (16 atoms, 6 k-points, spin-polarised): 20 s to 3.8 min each on 4 vCPUs (Intel Xeon), summing to 5.7 min.", "PBEsol+U search for the lowest filling of the orbitals (16 atoms, 6 k-points, spin-polarised, light settings): 6.5 min on 4 vCPUs (Intel Xeon).", "Together these used 9.4 vCPU-hours."]}}